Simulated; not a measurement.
{"formula": "TlU2O6", "space_group": "Imma", "property": "magnetic ordering temperature, exchange couplings and magnons", "method": {"name": "r²SCAN+U (U = 1 eV on uranium) fit to collinear orders' energies, with a classical Monte Carlo", "program": "The DFT code and UppASD 6.0.2", "known_error": "Our tests had too few crystals with such spins to give its error."}, "notes": ["These values belong to the calculated collinear order, which may well not be the real one, and another order would have others.", "The couplings are from the energies of collinear orders, with the relaxed crystal held. 14 runs were made, in cells of up to 36 atoms. The k-meshes have 15 to 27 points.", "The Curie–Weiss temperature is much rougher than an ordering temperature, and can have the wrong sign where couplings compete.", "With the same couplings, quantum spins S would have mean-field and Curie–Weiss temperatures (S + 1)/S times as large as these classical ones.", "With a U the couplings and magnons may still be too strong. Classical spins order too low, which can hide that in the temperature.", "An element's sites are numbered as they come in the structure.", "The remaining notes are on the crystal's structure and ground state.", "The ground state's moments on uranium are the spins alone, without the orbital moments that spin–orbit coupling brings. The real moments on uranium, and their order, may be quite different, or they may vanish.", "In our tests on UO₂, CeO₂ and CeF₃, the gap in r²SCAN+U was about 1 to 3 eV too narrow (against the measured gaps in Chen and Kaltsoyannis, J. Phys. Chem. C 126, 11426, 2022; Lukens et al., Chemical Science, 2023; and Itoh et al., Journal of Luminescence, 2009).", "With spin–orbit coupling a gap in r²SCAN+U is usually too narrow, so it needn't be nearer the real one than the gap without.", "r²SCAN+U can choose the wrong magnetic order, or give one to a crystal that really has none.", "With a U, an order of the f orbitals can distort a crystal far more than it really does."], "caution": "The crystal's structure or ground state is in some doubt; see the notes after the results.", "values": {"neel_temperature_K": null}, "structure": {"cell": {"a": 7.884, "b": 7.962, "c": 11.277}, "sites": [["Tl", "4e", 0, 0.25, 0.5522], ["U", "4a", 0, 0, 0], ["U", "4c", 0.25, 0.25, 0.25], ["O", "4e", 0, 0.25, 0.3239], ["O", "4e", 0, 0.25, 0.941], ["O", "16j", 0.188, 0.0613, 0.1204]], "relaxed_in": "r²SCAN+U (U = 1 eV on uranium)", "starting_structure": "a calculated one from the Alexandria database"}, "ground_state": {"method": "r²SCAN+U", "program": "dft", "energy_above_hull_meV_per_atom": 56, "magnetic_order": "antiferromagnetic"}, "notes_on_the_results": {"notes": ["Because of the f moments of U, none of the figures below is given as a value.", "They are fitted to E = −Σ J e·e over pairs of unit vectors, so a positive J favours parallel spins. There are 6 couplings, out to 8.0 Å, which take in those of longer bonds. Of the couplings, 1 is too small to tell from none, and taken as none. The fit misses the energies by 0.00 meV per spin, where those energies span 2.8 meV per spin. The spins are U2 1.0 μB, by the orders' net moments. Spin–orbit coupling is left out, and the functional describes the f moments of U badly, so what follows may be far from the truth.", "The chief couplings in meV, each with the first atom's number of such neighbours and how their spins lie: U2–U2 −1.31 (2 at 3.94 Å, opposed), 0.00 (4 at 6.90 Å, opposed), +0.01 (2 at 7.88 Å, parallel), +0.05 (4 at 7.95 Å, parallel), 0.00 (4 at 7.95 Å, parallel).", "All of one atom's couplings add up to: U2 +2.83 meV. In such a sum each counts as positive where it favours this order. In the model, parallel spins lie 2.6 meV per spin above this order, with the structure held.", "In the model this order is stable against every small turn, so no spiral, canting or other order lies lower.", "In a classical Monte Carlo (UppASD) it orders at 3.8 K, against 11 K in mean field. The Curie–Weiss temperature is −9.3 K for these classical spins.", "Magnons, by UppASD's linear spin-wave theory without anisotropy: their band is 6.1 meV wide, and long waves travel at 3.3 km/s in the fastest direction and 0.86 in the slowest.", "The remaining notes are on the crystal's structure and ground state.", "The crystal's relaxation moved far from the starting structure.", "The crystal's relaxation began in space group Fd-3m with 18 atoms in the primitive cell, and didn't keep that symmetry."]}, "run_times": {"this_property": ["r²SCAN+U single point, 2 runs (18 atoms, 3×3×3 k-mesh, spin-polarised): 48 to 59 s each on 4 vCPUs (Intel Xeon).", "r²SCAN+U single point, 12 runs (36 atoms, spin-polarised): from 33 s to 1.7 min (both of those: 15 k-points) on 16 vCPUs, summing to 12 min.", "UppASD, classical Heisenberg Monte Carlo temperature scan with the model's ground state and spin waves (2 spins and 16 couplings per cell, supercells of some thousands of spins): 13 s on 16 vCPUs (Intel Xeon).", "Together these used 3.5 vCPU-hours."]}}